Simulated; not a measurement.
{"formula": "Sr2IrO4", "space_group": "I4_1/acd", "property": "vacancy", "of": {"defect": "Sr vacancy", "charge": 0}, "method": {"name": "r²SCAN supercell, relaxed in a fixed cell", "program": "dft", "known_error": "In 25 pure metals the vacancy's energy was 0.3 eV from the measured one on average and up to 1.1 eV off; no alloy or metallic compound was checked, and of magnetic compounds only two oxides, whose O vacancies were 0.3 and 0.9 eV too high."}, "notes": ["It is in a ferromagnetic supercell of 112 atoms that repeats every 10.9 Å.", "In the compound the chemical potential of Sr is at most its element's, and wherever it is lower, the vacancy costs less by as much.", "The values leave out spin–orbit coupling.", "The remaining notes are on the crystal's structure and ground state.", "Without a U, r²SCAN can turn an insulating oxide or halide with moments into a metal.", "The magnetic orders were compared without spin–orbit coupling, which is strong on Ir, and can change which is lowest.", "r²SCAN can give a metal moments that are too large, or that the real one lacks, and can choose the wrong order."], "caution": "The crystal's structure or ground state is in some doubt; see the notes after the results.", "structure": {"origin_choice": 2, "cell": {"a": 5.475, "c": 25.923}, "sites": [["Sr", "16d", 0, 0.25, 0.0504], ["Ir", "8a", 0, 0.25, 0.375], ["O", "16d", 0, 0.25, 0.2952], ["O", "16f", 0.1963, 0.4463, 0.125]], "relaxed_in": "r²SCAN", "starting_structure": "a measured one from the Crystallography Open Database"}, "values": {"formation_energy_with_its_atom_put_in_its_element_eV": 5.89, "the_same_with_no_atom_moved_eV": 7.09, "element_as": "fcc Sr (space group Fm-3m, ferromagnetic in r²SCAN, unlike the real metal; the moments lower it by about 8 meV per atom)", "change_of_net_moment_muB": 2.2}, "ground_state": {"method": "r²SCAN", "program": "dft", "energy_above_hull_meV_per_atom": 7, "magnetic_order": "ferromagnetic", "kind_of_order_is_decided_in_this_method": false}, "notes_on_the_results": {"notes": ["Relaxing moves the nearest atoms: 7 O by between 0.01 Å inwards and 0.18 Å outwards.", "A learned potential (PET-OMat) gave DFT its first guess, and found no other low minimum by pushing the atoms around this vacancy.", "The remaining notes are on the crystal's structure and ground state.", "The magnetic order is undecided, since the lowest states are too close to rank with confidence.", "The Ir ions lie on a symmetry axis and, by a rough count from the net moment, may have their d level partly filled. Uniform strains that split it led to no clearly lower state, but no run started from a Jahn–Teller distortion that alternates from ion to ion. So r²SCAN could have missed a gap that needs such a distortion, or an order of the orbitals or charges.", "The ground state's Fermi level lies about 0.7 eV below a gap of about 0.8 eV, with 4 holes between them for every 28 atoms.", "Spin–orbit coupling takes the ground state's largest spin moment from 0.46 to 0.09 μB."]}, "run_times": {"this_property": ["Choice of a supercell: 1 s on 16 vCPUs (Intel Xeon).", "The learned potential PET-OMat, relaxations of a supercell with a vacancy (111 atoms, 1 defect position): 50 s on 16 vCPUs (Intel Xeon).", "r²SCAN relaxation in a fixed cell, 2 runs (12 k-points, spin-polarised): 3.4 min (112 atoms, 5 steps) and 4.5 min (111 atoms, 6 steps) on 16 vCPUs (AMD EPYC).", "r²SCAN single point, 2 runs (spin-polarised): 78 s (28 atoms, 384 k-points) and 2.8 min (111 atoms, 12 k-points) on 16 vCPUs (AMD EPYC).", "r²SCAN single point (28 atoms, 48 k-points, spin-polarised): 46 s on 4 vCPUs (AMD EPYC).", "r²SCAN single point (111 atoms, 96 k-points, spin-polarised): 9.9 min on 32 vCPUs (AMD EPYC).", "Together these used 8.8 vCPU-hours.", "Its runs, timed or not, include those on the perfect crystal, but not any shared ones behind its element's energy."]}}